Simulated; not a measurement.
{"material": "amorphous Hf₆₀Y₁₆Zr₁₆Mg₈ oxide", "nominal_atomic_percent": {"Hf": 21.13, "Mg": 2.82, "O": 64.79, "Y": 5.63, "Zr": 5.63}, "how_its_cells_were_made": "The learned potential PET-MAD-S 1.6 cooled 6 melts of about 100 atoms (starting temperature 4200 to 4500 K) at 92 to 99 K/ps, with its pressure corrected to DFT's, to 45% of their starting temperature, and then to 300 K in a few ps. VASP, in r²SCAN+rVV10 without spin, then relaxed each glass's atoms and volume at 0 K. Springs kept the hot anions from pairing. So fast a quench leaves more disorder than a real glass has, and the composition may really crystallise or unmix.", "cell": "Number 6 of 6. One cell's values scatter about the glass's.", "atoms_in_the_cell": {"Hf": 21, "Mg": 3, "O": 66, "Y": 6, "Zr": 6}, "structure": {"method": "A learned potential's quench, last relaxed in r²SCAN+rVV10 by our DFT code.", "cubic_cell_side_angstrom": 10.861, "positions_angstrom": {"Hf": [[9.99, 5.41, 4.07], [1.7, 5.12, 7.05], [7.74, 7.11, 1.35], [1.46, 0.44, 9.02], [9.62, 4.99, 9.6], [3.47, 2.41, 6.82], [5.49, 2.01, 0.44], [9.74, 9.48, 0.11], [6.31, 2.84, 4.19], [6.1, 4.36, 8.3], [4.98, 10.33, 5.32], [4.66, 10.33, 8.46], [1.38, 6.09, 1.24], [1.58, 8.12, 9.02], [0.63, 2.23, 0.91], [7.16, 7.44, 8.6], [2.56, 9.52, 1.16], [4.99, 8.3, 2.8], [0.68, 10.5, 5.96], [10.18, 2.62, 6.87], [3.04, 3.74, 10.3]], "Mg": [[2.15, 3.89, 4.15], [4.33, 7.25, 7.12], [6.41, 9.61, 0.06]], "O": [[4.12, 9.19, 6.77], [3.16, 6.12, 6.14], [8.93, 9.98, 4.0], [2.42, 0.64, 1.45], [0.74, 10.8, 3.91], [3.34, 7.07, 8.76], [1.92, 3.34, 5.97], [2.92, 4.02, 8.29], [5.49, 1.21, 2.3], [4.19, 3.26, 3.87], [0.29, 6.79, 2.89], [10.8, 4.14, 8.07], [7.02, 4.31, 5.13], [0.02, 6.12, 10.66], [10.17, 3.93, 2.56], [3.53, 1.02, 5.27], [7.89, 8.16, 10.42], [0.53, 9.47, 1.37], [10.02, 1.1, 5.47], [8.24, 5.41, 0.3], [5.25, 3.19, 6.86], [9.93, 3.6, 5.13], [2.18, 7.65, 0.12], [5.06, 3.36, 9.79], [5.94, 0.1, 7.14], [9.01, 6.71, 5.21], [9.85, 3.21, 10.82], [6.54, 0.76, 4.71], [1.62, 9.67, 7.65], [8.12, 10.7, 0.24], [9.97, 9.87, 6.85], [5.66, 6.68, 1.42], [10.55, 8.71, 9.37], [2.86, 8.06, 2.59], [8.21, 5.8, 2.87], [8.75, 1.53, 7.67], [5.54, 8.65, 9.24], [6.08, 6.24, 7.13], [3.85, 2.96, 1.23], [7.37, 2.43, 0.56], [6.74, 9.0, 2.01], [5.89, 8.67, 4.63], [7.72, 8.61, 7.13], [2.64, 9.88, 9.92], [6.27, 3.95, 2.39], [4.06, 10.18, 3.39], [3.52, 5.5, 0.47], [0.83, 5.49, 5.16], [3.38, 1.03, 8.24], [2.53, 5.3, 2.9], [10.0, 1.16, 1.89], [10.66, 0.54, 10.22], [0.88, 1.33, 7.31], [7.88, 3.8, 8.82], [1.44, 2.43, 3.03], [5.52, 0.4, 10.14], [4.52, 8.94, 0.76], [1.42, 4.11, 0.67], [4.85, 6.42, 3.77], [8.84, 6.39, 8.38], [0.81, 6.78, 7.75], [0.64, 8.51, 5.11], [5.87, 6.01, 9.59], [9.24, 8.38, 1.78], [8.14, 2.33, 3.3], [1.89, 2.08, 10.14]], "Y": [[9.88, 7.74, 6.9], [8.1, 10.73, 6.25], [7.68, 0.19, 2.57], [6.83, 6.45, 5.05], [8.65, 1.64, 9.85], [2.23, 7.02, 4.4]], "Zr": [[4.5, 4.97, 2.32], [4.42, 7.17, 10.47], [3.47, 1.35, 3.01], [8.32, 3.89, 1.68], [10.57, 9.08, 3.29], [10.33, 1.97, 3.7]]}}, "density": {"method": "The volume that VASP's r²SCAN+rVV10 gave after the learned potential's quench.", "known_error": "It was 4% from the measured density (root mean square) in 45 oxide glasses and dense films.", "g_per_cm3": 7.72}, "thermal_conductivity": {"method": "Calculated by the harmonic theory of Allen and Feldman, in r²SCAN+rVV10 without spin, by our plane-wave PAW DFT code. That relaxed the cell's atoms again at its volume, to 0.003 eV/Å, and found its force constants by perturbation theory, at 500 eV and Γ. They were interpolated to 4×4×4 wavevectors, with the long-ranged forces of the Born charges. A mode's diffusivity sums its couplings to the others by the heat flux, and we gave that sum's delta function a Gaussian's standard deviation of 1.1 meV, which is four spacings of the lower half of the modes. The modes have Bose–Einstein statistics, and the structure is frozen at every temperature. Anharmonicity, the long free paths of sound waves, any electrons' heat and a film's interfaces are left out.", "known_error": "It usually reads low, and it failed its check on films. For about 55 bulk oxide glasses at room temperature, it gave a median 0.8 of the measured value, and 0.65 to 1.1 for eight in ten. About a quarter of those were measured as diffusivities, which we multiplied by our own heat capacities. For 19 oxide and nitride films the median was 0.8 too, but that range was 0.5 to 1.6, and it predicted the changes between one laboratory's films no better than assuming none. In–Zn and In–Ga–Zn oxides read 0.45 to 0.75, and no oxide of Hf or Zr could be checked. Other temperatures are nearly unchecked, and the cold values can be much lower still, as Si₃N₄'s was at 100 K.", "cautions": ["Some of these results are doubtful; see the notes after them."], "at_300_k_w_per_m_k": 0.838, "along_x_y_and_z_at_300_k_w_per_m_k": [0.758, 0.906, 0.852], "by_temperature_w_per_m_k": {"100 K": 0.409, "150 K": 0.571, "200 K": 0.691, "250 K": 0.777, "300 K": 0.838, "400 K": 0.914, "500 K": 0.956, "600 K": 0.981}, "notes_on_the_results": {"cautions": ["In this cell, some interpolated modes away from Γ are imaginary, and are left out."]}}, "dielectric_response": {"method": "Perturbation theory in r²SCAN+rVV10 by our DFT code, on a shifted 2×2×2 mesh, with the ions' part from the harmonic modes at Γ. One soft mode can dominate that part in a cell.", "known_error": "These weren't themselves checked against measurements. In 356 oxide cells both constants were a median 2% above those of a method in VASP, whose static constant erred by about 25% against measured oxides. That one was 1.6 to 1.8 times too high for five of nine films with much La or Zr, and only 0.4 to 0.6 of the four highest measured constants, those of Nb₂O₅, SrTa₂O₆, LaLuO₃ and a bismuth borate.", "electronic_dielectric_constant": 4.26, "static_dielectric_constant": 22.0, "mean_born_charges_e": {"Hf": 4.91, "Mg": 2.12, "O": -2.47, "Y": 3.95, "Zr": 4.96}}, "run_times": ["r²SCAN+rVV10 relaxation, perturbation theory with a field and Allen–Feldman sums in our DFT code (102 atoms): 789 s on 16 vCPUs (AMD EPYC)."]}